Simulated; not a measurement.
{"formula": "Ba2BiSbO6", "space_group": "R-3", "property": "point defect", "of": {"defect": "Ni on Sb's site"}, "method": {"name": "r²SCAN supercell at one k-point, searched from several starting structures in PBEsol, corrected for its size, and set against HSE06's band edges", "program": "VASP 6.6.1, with our DFT code for the band edges and the permittivity, and pydefect 0.10.1 for the correction", "known_error": "Twenty-nine levels of Ti to Cu, nearly all in tetrahedral semiconductors, were 0.2 eV from measured ones on average, but both in gaps of over 3.5 eV were 0.8 too high; formation energies were 0.5 eV off for Schottky and Frenkel pairs, nearly all in halides, and a like calculation of neutral oxygen vacancies was 0.8 eV off."}, "notes": ["Charges from −1 to −4 were calculated, in a supercell of 60 atoms whose images lie 10.4 Å apart. There, at one mean-value k-point, away from Γ, VASP relaxed 16 defect structures with PBEsol, and then, with r²SCAN, the best at each charge that the defect held. A relaxation stops, often at its first step in the second functional, once it is predicted to gain under 4 meV more in the first or 8 meV in the second, and that gain is counted. One that runs out of steps may have up to 50 meV left. The size correction (after Kumagai and Oba) uses a static permittivity of 29 to 35 by axis.", "The band edges are HSE06's, by our DFT code, 2.9 eV apart. Aligned by the mean electrostatic potential, HSE06's valence-band top lies 0.41 eV below r²SCAN's, and its conduction-band bottom 0.14 eV above r²SCAN's, whose gap is 2.31 eV with the supercell's settings. These values leave out spin–orbit coupling, which narrows the ground state's gap by 0.27 eV. Unless it is said below, a deep level stays put while those edges move, so its depth changes by that edge's shift.", "Only the nearest neighbours are listed, so longer bonds may be left out.", "The remaining notes are on the crystal's structure and ground state.", "With spin–orbit coupling a gap in r²SCAN is usually too narrow, so it needn't be nearer the real one than the gap without."], "caution": "Some of these results are doubtful; see the notes after them.", "structure": {"cell": {"a": 6.08, "c": 14.73}, "sites": [["Ba", "6c", 0, 0, 0.251], ["Bi", "3a", 0, 0, 0], ["Sb", "3b", 0, 0, 0.5], ["O", "18f", 0.027, 0.4679, 0.2448]], "relaxed_in": "r²SCAN", "starting_structure": "a measured one from the Crystallography Open Database"}, "values": {"stable_charges": null, "transition_levels": null, "formation_energy_with_fermi_level_at_valence_band_top_eV": null, "formation_energy_with_fermi_level_in_mid_gap_eV": null}, "ground_state": {"method": "r²SCAN", "program": "our DFT code", "energy_above_hull_meV_per_atom": 0, "magnetic_order": "none"}, "notes_on_the_results": {"notes": ["The defect's levels aren't settled, since at a charge of −4 a run didn't finish or didn't settle.", "The study goes on without counting those runs of the defect, so none of the numbers below is settled. That leaves no calculated state at a charge of −4, though one there may be stable. It may lie far lower, so any formation energy below may be far too high, and any charge beyond those that were calculated is a guess. As the Fermi level rises through the gap, the defect's charge goes from 0 to −1, then −3. (0/−1) is shallow: no deeper state of its hole was found, and a hydrogen-like model with a calculated band mass of 0.77 free-electron masses binds it by roughly 0.011 eV. (−1/−3) lies 1.29 eV above the valence-band top and 1.57 eV below the conduction-band bottom. It takes more than one electron at once, but there the charge −2 lies 0.01 eV higher, so near that a negative U isn't shown.", "At a charge of −3, with two unpaired electrons and 80% of the atoms' spin on one Ni, it has 6 O at 2.11 Å, where Sb had 6 O at 2.00 Å. At a charge of −1, it has 6 O at 1.98 Å, where Sb had 6 O at 2.00 Å.", "Formation energy, not settled: 0.21 eV with the Fermi level in mid-gap (1.91 eV at the valence-band top and −4.09 eV at the conduction-band bottom), under the conditions of growth that favour the defect most, with chemical potentials, counted from the elements at 0 K, of −1.85 eV for Ni and −4.45 eV for Sb, in equilibrium with solid BaBiO₃ from the Materials Project and solid BaNiO₃ from the Materials Project. Where the energy is below zero, the defect would form until it had moved the Fermi level.", "At a charge of −1 the defect can capture an electron from the conduction-band bottom, which frees 1.56 eV. Its luminescence isn't settled, since its levels aren't, so these numbers are only for information. The atoms then move, by 2.3 amu^½ Å in mass-weighted distance, and give 0.76 eV to phonons, so the emission peaks at 0.80 eV. Of that relaxation, 0.34 eV is the correction for the cell's size, mostly for the ions' polarisation beyond it. The motion and its forces are only those within the cell. By the forces that set off that motion, the phonons' mean energy is 55 meV, and so the Huang–Rhys factor is 14. That makes the band 0.48 eV wide at half its height in the cold, and 0.54 eV at 300 K. The two states' parabolas cross 0.21 eV up, which is the classical barrier to capture without light. Any error in HSE06's gap passes into these energies. This capture is at the level (−1/−2), 1.30 eV above the valence-band top and 1.56 eV below the conduction-band bottom. That isn't among the levels above, since the state at a charge of −2 misses being stable by 0.01 eV where it comes nearest. In that state, with one unpaired electron and 72% of the atoms' spin on one Ni, it has 6 O at 2.00 to 2.12 Å, where Sb had 6 O at 2.00 Å.", "At a charge of −4 at least one starting structure didn't settle, or rearranged the whole cell, and is left out. Where Ni has a partly filled d or f shell, its levels are less sure, since r²SCAN misplaces such a shell. No run was made at a charge of 0, so a deeper state there isn't ruled out. No run was made at a positive charge, since the search stops where PBEsol shows no level of the defect's own for more holes, so such a state isn't ruled out.", "The remaining notes are on the crystal's structure and ground state.", "Without spin–orbit coupling, a wide gap in r²SCAN of an oxide of Bi is typically within about 10% of the measured edge of absorption."]}, "run_times": {"this_property": ["Our DFT code, r²SCAN single point (10 atoms, 4×4×4 k-mesh): 6 s on 4 vCPUs (AMD EPYC).", "Our DFT code, HSE06 single point with band energies (10 atoms, 4×4×4 k-mesh, bands at 2 k-points): 34 s on 16 vCPUs (AMD EPYC).", "Our DFT code, r²SCAN single point with band energies (10 atoms, 5×5×5 k-mesh, bands at 4 k-points): 9 s on 4 vCPUs (AMD EPYC).", "Our DFT code, r²SCAN DFPT Γ-point phonons, permittivity and Born charges with their ground state (10 atoms, 4×4×4 k-mesh, further k-points of its own for the field's response): 26 s on 16 vCPUs (AMD EPYC).", "pydefect, finite-size charge corrections, 26 runs: 2 to 3 s each on 4 vCPUs (AMD EPYC), summing to 54 s.", "Its runs, timed or not, include those on the perfect crystal, and any on an element, but not those behind its hull of competing phases."]}}